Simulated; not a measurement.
{"formula": "KIn(TeO3)2", "space_group": "Pnma", "property": "the gap and the moments in a hybrid functional", "method": {"name": "a hybrid functional, starting from the crystal as relaxed in r²SCAN", "program": "dft", "settings": {"hybrid": "PBE0"}, "run_in": "PBE0", "as_run": ["The DFT code calculated the crystal as relaxed in r²SCAN, with no atom moved, in PBE0, which has 25% exact exchange at every range, with the rest of exchange and correlation from PBE."], "in_general": "Bands and any moments are made self-consistent in the hybrid from the ground state's magnetic order, with atoms held and without spin–orbit coupling. The less a crystal screens, the more exact exchange it needs. In our tests against 125 nonmagnetic solids' measured gaps, HSE06 was mostly nearer where PBE0 gave under 5 eV, which averaged 0.5 too wide. PBE0 was nearer above. Beyond 6.5 eV both fell short. The DFT code gives the levels and the moments, and our own scripts find the band edges among them."}, "notes": ["The DFT code calculated the crystal as relaxed in r²SCAN, with no atom moved, in PBE0, which has 25% exact exchange at every range, with the rest of exchange and correlation from PBE."], "values": {"band_gap_by_PBE0_in_eV": 4.84}, "structure": {"cell": {"a": 13.387, "b": 5.852, "c": 8.313}, "sites": [["K", "4c", 0.129, 0.25, 0.0024], ["In", "4c", 0.4064, 0.25, 0.7891], ["Te", "4c", 0.1978, 0.25, 0.5122], ["Te", "4c", 0.4255, 0.25, 0.2137], ["O", "4c", 0.3363, 0.25, 0.5531], ["O", "4c", 0.4878, 0.25, 0.012], ["O", "8d", 0.0051, 0.5078, 0.8064], ["O", "8d", 0.2023, 0.005, 0.3676]], "relaxed_in": "r²SCAN", "starting_structure": "a measured one from the Crystallography Open Database"}, "notes_on_the_results": {"notes": ["Band gap (PBE0): 4.84 eV, direct, at Γ. r²SCAN's own gap is 3.35 eV, and direct."]}, "run_times": {"this_calculation": ["PBE0 single point with band energies (40 atoms, 18 k-points, bands at 6 k-points): 68 s on 32 vCPUs (Intel Xeon)."]}}